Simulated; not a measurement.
{"formula": "Cu6AuSi2", "space_group": "C2/m", "property": "relaxed structure and formation energy", "method": {"name": "r²SCAN", "program": "dft", "known_error": "On alloys and other crystals with few anions or none in our tests, it missed measured formation enthalpies by 0.05 eV per atom and volumes by 1.5% on average. Its competing phases and elements may have used any of our builds. Put on one zero, their energies agreed within 0.13 meV per atom in nine of ten, but about one magnetic run in fifty ended in another state."}, "notes": ["A learned potential took the relaxation's first steps, and DFT finished it. No distortion of lower symmetry was looked for, except any that an order of spins or orbitals brings, so the crystal may be unstable against one.", "The values with spin–orbit coupling rest on a further run, with no atom moved. All the others leave it out.", "The hull is built from a list of measured and predicted phases of these elements, in the same method. Most of those were relaxed by a learned potential and then loosely by DFT, which in a few left the potential's cell as it was.", "In our tests the cohesive energies of 22 transition metals missed by 0.4 eV per atom on average, and a compound carries its elements' errors in proportion.", "The states at the Fermi level are averaged over about 0.1 eV.", "A label such as Cu1 counts that element's sites, in the structure's order.", "The formation energy is relative to fcc Cu, fcc Au and diamond Si.", "Our list of phases has no other structure of this formula, so none was compared."], "structure": {"cell": {"a": 8.363, "b": 3.968, "c": 7.174, "beta": 100.73}, "sites": [["Cu", "4i", 0.1467, 0, 0.5706], ["Cu", "4i", 0.2939, 0, 0.9207], ["Cu", "4i", 0.4611, 0, 0.6619], ["Au", "2a", 0, 0, 0], ["Si", "4i", 0.2391, 0, 0.2717]], "relaxed_in": "r²SCAN", "before_relaxation": {"source": "a calculated one from the Alexandria database", "space_group": "C2/m", "cell": {"a": 8.371, "b": 3.927, "c": 7.49, "beta": 100.87}, "sites": [["Cu", "4i", 0.149, 0, 0.5678], ["Cu", "4i", 0.2869, 0, 0.9101], ["Cu", "4i", 0.4673, 0, 0.6659], ["Au", "2a", 0, 0, 0], ["Si", "4i", 0.2307, 0, 0.2743]]}}, "values": {"formation_energy_eV_per_atom": 0.002, "energy_above_hull_meV_per_atom": 72, "cohesive_energy_eV_per_atom": 4.01, "band_gap_eV": 0.0, "states_at_fermi_level_per_eV_per_atom": 0.25, "unenhanced_sommerfeld_coefficient_mJ_per_K2_per_mol_of_atoms": 0.58, "density_g_per_cm3": 9.01, "volume_Å3_per_atom": 12.99, "magnetic_order": "none", "formation_energy_with_spin_orbit_eV_per_atom": -0.001, "band_gap_with_spin_orbit_eV": 0.0, "states_at_fermi_level_with_spin_orbit_per_eV_per_atom": 0.25, "dimensions_of_bonding": 3, "is_polar": false, "nearest_neighbours_Å": {"Cu–Si": 2.39, "Au–Si": 2.52}, "neighbours": {"Cu1": "3 Si (2 at 2.39 and 1 at 2.41 Å) and 9 Cu at 2.47 to 2.93 Å", "Cu2": "3 Si (2 at 2.40 and 1 at 2.64 Å), 4 Cu (2 at 2.47, 1 at 2.52 and 1 at 2.58 Å) and 3 Au at 2.62 Å", "Cu3": "3 Si (1 at 2.46 and 2 at 2.69 Å), 7 Cu at 2.52 to 2.67 Å and 2 Au at 3.10 Å [1 more Si at 3.06 Å]", "Au": "2 Si at 2.52 Å and 10 Cu (6 at 2.62 and 4 at 3.10 Å)", "Si": "9 Cu at 2.39 to 2.69 Å and 1 Au at 2.52 Å"}, "shortest_distances_of_other_pairs_Å": {"Si–Si": 3.8, "Au–Au": 3.97}, "lowest_mixture_of_other_formulas": [{"formula": "Cu4Si", "space_group": "P2_13", "share_of_atoms": 0.833, "formation_energy_eV_per_atom": -0.081, "structure_is_from": "our own calculations"}, {"formula": "Au4Si", "space_group": "I-42m", "share_of_atoms": 0.139, "formation_energy_eV_per_atom": -0.019, "structure_is_from": "OQMD"}, {"formula": "Si", "share_of_atoms": 0.028}], "energy_above_that_mixture_meV_per_atom": 72}, "notes_on_the_results": {"notes": ["No lower state came from starting with parallel spins."]}, "run_times": {"relaxation_and_ground_state": ["The learned potential PET-MAD, first guess at the structure, which DFT may not use (9 atoms): 12 s on 4 vCPUs (AMD EPYC).", "r²SCAN single point, 2 runs (9 atoms): 10 s (300 k-points, light settings) and 15 s (100 k-points, spin-polarised) on 4 vCPUs (AMD EPYC).", "r²SCAN single point, 3 runs (9 atoms): from 8 s (300 k-points, spin-polarised, light settings) to 10 s (784 k-points) on 16 vCPUs (AMD EPYC), summing to 27 s.", "r²SCAN relaxation, 2 runs (9 atoms): 12 s (360 k-points, 6 steps) and 20 s (784 k-points, 5 steps) on 16 vCPUs (AMD EPYC).", "r²SCAN single point with band energies (9 atoms, 400 k-points, bands at 533 k-points): 13 s on 16 vCPUs (AMD EPYC).", "r²SCAN single point with density of states (9 atoms, 192 k-points, 1,536-point k-mesh for the density of states): 11 s on 16 vCPUs (AMD EPYC).", "r²SCAN+SOC single point with density of states (9 atoms, 192 k-points, 1,536-point k-mesh for the density of states): 44 s on 16 vCPUs (AMD EPYC).", "Together these used 36 vCPU-minutes."]}}